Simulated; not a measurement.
{"film": "amorphous In–Ga–Zn oxide (In:Ga:Zn = 3:1:1)", "defect": "one added H", "method": "Plane-wave PAW DFT in VASP 6.6.1, with the potentials In_d, Ga_d_GW, Zn, O and H, at 450 eV, in a periodic amorphous cell of about 72 metal atoms, made self-consistent at the one k-point (¼, ¼, ¼). Each run begins with a rough one in PBEsol, which in a charged cell gives a BRMIX warning, as it starts from neutral atoms. Every run is a single point at a structure that r²SCAN relaxed in our DFT code, in a cell that a learned potential had quenched. A defect's structure is a minimum from a search about one site. It needn't be the lowest there, nor its charge the stable one. The cell has one defect for about 100 O, and a uniform background cancels any charge. Its O are matched to the perfect film's by the least movement, which also names any vacant site, and a distance from the defect is from the nearest of that site and its H. r²SCAN and LAK are meta-GGAs, and HSE06 is a screened hybrid. A shift is a core electron's binding energy, as XPS sees it, less its element's mean in the perfect cell. An initial-state shift has no hole, and is that of the depth of r²SCAN's 1s level, for the metals too. A shift with the hole comes from the cost in total energy of taking an electron from one atom's O 1s, In 3d, Ga 2p or Zn 2p shell and out of the cell, while the valence electrons relax, without spin, and the atoms and the other core electrons are held. That cost less the 1s level's depth is set against its mean over eight O, or two atoms of that metal, drawn at random from the perfect cell, and the difference is added to the initial-state shift. A defect's cell is aligned with the perfect one on the levels of the half of the atoms that lie furthest from the defect. The atoms described are any hydroxyl's O, the nearest metal to any H on metal and, where electrons are trapped, the nearby metal or pair of metals whose spheres gain most s electrons in r²SCAN. Beside an H, those must also match the metals that hold the electrons in our DFT code. If that leaves no O or no metal, the most changed one is added, which is that within 4 Å whose 1s level the defect moves most, up or down. In, Ga and Zn count as bonded to O within 2.65, 2.35 and 2.5 Å, and to H within 2.45, 2.2 and 2.25, and H to O within 1.3.", "film's_making": "The film is modelled by 8 cubic, periodic and stoichiometric cells of 168 atoms, with no surface and no hydrogen of their own. A learned potential cooled each from a melt, at 10 K/ps from 1,900 to 700 K, at no pressure. r²SCAN relaxed the cells to zero pressure, though a cube keeps a shear stress of about 1 GPa, and aged them: it put a vacancy (neutral, and +2) or a proton at each O, or a hydride beside each metal atom, relaxed, undid that and relaxed again, and kept any form that was over 0.04 eV lower with no O–O or metal–metal bond. A wider search can still find lower ones. A sputtered or ALD film isn't made so, and its structure may differ.", "known_errors": "An initial-state shift can have the wrong sign beside a defect: in our first 450 or so defects, r²SCAN's hole added 0.4 to 1.0 eV at a hydroxyl, and took 0.3 to 1.0 eV from a metal with trapped electrons, 0.2 ± 0.1 from a hydride's metal and 0.1 ± 0.2 from an O beside a vacancy. Beside a charged defect that was alone, with no free carriers, the shifts would be roughly 0.2 eV higher for each positive charge and lower for each negative one, which can be 100% of them, and that isn't added. The few drawn atoms leave the zero of the shifts with a hole unsure by about 0.04 eV, or 8% of a shift of 0.5 eV. In five defects' cells, a cutoff of 600 eV or four k-points moved r²SCAN's shifts by at most 0.01 eV, or 2% of their mean size. Between gases, such shifts were within about 5% of those of PySCF with all electrons, though each metal had only two or three gases. No larger cell was tried, and no second code has repeated a film.", "lab_check": "Against hydroxyls' measured O 1s shifts in eight crystalline hydroxides and oxyhydroxides, r²SCAN's were 14% (0.16 eV) off on average, mostly too small, which passes our bar of 25%. LAK's and HSE06's were 12% off. In amorphous InGaZnO₄, ZnGa₂O₄ and ZnAl₂O₄, seven separations of O 1s from a metal's line, less the same in that metal's own oxide, were 92% (0.23 eV) off in r²SCAN, which misses that bar, though the sources themselves scatter by 0.1 to 0.3 eV. The shifts of metal–metal bonds in GaSe and InSe had the right sign and were 33% too small, but are too few for a test. No shift at a vacancy or a hydride was checked.", "series": "XPS shifts: added H atoms in amorphous In–Ga–Zn oxide (In:Ga:Zn = 3:1:1)", "cell": {"name": "cell 4, site 93", "atoms_with_no_defect": "In42 Ga14 Zn14 O98", "side_Å": 13.01, "film's_density_g/cm³": 6.27}, "charge": "−1", "hydrogen_is": "a hydroxyl", "atoms_within_4_Å_of_the_defect_or_described_below,_by_their_numbers_in_this_cell,_xyz_in_Å": "H 168: 0.00 0.00 0.00; O 74: -0.67 0.45 -0.54; O 156: 0.07 0.74 2.01; Ga 50: -1.32 1.63 0.98; O 141: -1.13 -1.90 0.84; O 76: 2.24 0.82 -0.31; In 30: -1.80 -1.35 -1.04; In 9: 0.72 1.87 -1.54; In 16: 0.24 -1.30 2.43; O 120: 0.14 2.87 0.33; Ga 48: 2.71 -0.96 -0.48; O 93: 2.26 -1.53 1.22; In 29: 1.76 1.91 1.48; O 143: 0.67 0.43 -3.10; O 129: 1.76 -2.10 -1.66; O 82: -2.83 0.40 1.69; O 99: -2.66 2.37 -0.25; O 149: -3.76 -0.71 -1.03; In 15: -1.58 -1.85 -3.71", "about_this_form": ["In r²SCAN this form's highest filled level lies over the conduction edge or within 0.3 eV of it, so in a larger cell the band may take its electrons.", "Its H is bonded as at charge +1, and metals nearby trap the two further electrons. Except in Ga-rich films with no In, such forms nearly always lie over their site's form at +1 in HSE06, even with the Fermi level at the conduction edge.", "The film doesn't go back once this defect is undone, so its changes include a lasting rearrangement."], "atoms": [{"line": "O 1s of atom 74", "is": "a hydroxyl's O", "neighbours_(and_how_many_O_each_metal_has)": "Ga at 2.03 Å (6 O), In at 2.18 Å (4 O), In at 2.22 Å (6 O); H at 0.971 Å", "from_the_defect_Å": 0.97, "in_the_perfect_film": "In at 2.06 Å (5 O), In at 2.15 Å (6 O), In at 2.21 Å (6 O)", "moved_from_there_Å": 2.62, "initial-state_shift_in_r²SCAN_eV": 0.81, "of_which_the_change_from_the_perfect_film_eV": 1.15, "shift_with_the_hole_eV": {"r²SCAN": 1.46, "LAK": 1.55, "HSE06": 1.43}}, {"line": "In 3d of atom 15", "is": "a metal with a share of the trapped electrons", "neighbours": "O at 2.11, 2.16, 2.26 and 2.28 Å; nearest metal In at 2.72 Å", "from_the_defect_Å": 4.43, "in_the_perfect_film": "O at 2.11, 2.15, 2.16, 2.16, 2.18 and 2.23 Å; nearest metal Ga at 2.91 Å", "moved_from_there_Å": 0.25, "s_electrons_gained_in_r²SCAN": 0.17, "initial-state_shift_in_r²SCAN_eV": 0.25, "of_which_the_change_from_the_perfect_film_eV": 0.47, "shift_with_the_hole_eV": {"r²SCAN": -0.42, "LAK": -0.45, "HSE06": -0.52}}, {"line": "In 3d of atom 30", "is": "a metal with a share of the trapped electrons", "neighbours": "O at 2.06, 2.07, 2.18 and 2.18 Å; nearest metal In at 2.72 Å", "from_the_defect_Å": 2.48, "in_the_perfect_film": "O at 2.01, 2.06, 2.10, 2.29 and 2.33 Å; nearest metal In at 3.13 Å", "moved_from_there_Å": 0.42, "s_electrons_gained_in_r²SCAN": 0.06, "initial-state_shift_in_r²SCAN_eV": -0.07, "of_which_the_change_from_the_perfect_film_eV": -0.17, "shift_with_the_hole_eV": {"r²SCAN": -0.61, "LAK": -0.71, "HSE06": -0.69}}], "other_atoms_within_4_Å": {"columns": "the atom (and its neighbours), its distance from the defect in Å, its initial-state shift in r²SCAN, and the change in that from the perfect film, in eV", "rows": ["O 156 (In2Ga) 2.14 -0.51 -0.45", "Ga 50 (6 O, was 4 O) 2.32 -0.30 -0.35", "O 141 (In3) 2.37 -0.59 -0.31", "O 76 (In2Ga) 2.41 -0.11 0.00", "In 9 (6 O, was 5 O) 2.53 -0.11 -0.28", "In 16 (6 O) 2.76 -0.23 -0.10", "O 120 (In3Ga) 2.90 -0.29 -0.47", "Ga 48 (4 O) 2.91 -0.04 0.19", "O 93 (In2Ga, was In3Ga) 2.99 -0.08 -0.11", "In 29 (5 O, was 6 O) 2.99 -0.08 -0.14", "O 143 (In3) 3.20 -0.29 0.12", "O 129 (In3Ga) 3.20 0.02 0.06", "O 82 (In2Ga, was In3) 3.32 -0.22 0.25", "O 99 (In2GaZn, was In3Ga) 3.57 -0.46 -0.80", "O 149 (In3, was In4) 3.96 -0.48 -0.12"]}, "initial-state_shifts_in_r²SCAN_of_the_cell's_97_O_other_than_a_hydroxyl's": {"mean_change_from_the_perfect_film_of_the_10_within_4_Å_eV": -0.18, "greatest_eV": {"here": 0.99, "at_the_same_sites_in_the_perfect_film": 0.81}, "number_over_+0.8_eV": {"here": 1, "at_the_same_sites_in_the_perfect_film": 1}}, "rough_addition_to_the_shifts_beside_the_defect_if_it_were_alone,_with_no_background_or_free_carriers,_as_a_point_charge_in_the_film's_calculated_static_permittivity_eV": -0.19, "mean_seconds_for_one_hole_on_16_vCPUs,_with_the_last_two_starting_from_r²SCAN's_orbitals": {"the start in PBEsol": 281, "r²SCAN": 443, "LAK": 630, "HSE06": 3138}, "run_times": ["r²SCAN ground state, with core levels and field gradients, in VASP, 2 runs (168 to 169 atoms): 345 to 842 s each on 16 vCPUs (AMD EPYC).", "single points with a core hole in r²SCAN, then LAK, then HSE06, in VASP, 3 runs (169 atoms): 3,637 to 5,342 s each on 16 vCPUs (AMD EPYC, Intel Xeon).", "LAK ground state, with core levels and field gradients, in VASP (169 atoms): 580 s on 16 vCPUs (AMD EPYC).", "HSE06 ground state, with core levels and field gradients, in VASP (169 atoms): 3,046 s on 16 vCPUs (AMD EPYC)."]}